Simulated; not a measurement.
{"formula": "Ce2MgCu2", "space_group": "P4/mbm", "property": "a calculation that gave no result", "of": {"calculation": "magnetocrystalline anisotropy", "settings": {"functional": "r2SCAN", "self-consistent": false}}, "method": {"name": "magnetocrystalline anisotropy, for the crystal as relaxed in r²SCAN", "program": "dft"}, "notes": ["The remaining notes are on the crystal's structure and ground state.", "r²SCAN leaves the 4f electron of trivalent Ce at the Fermi level, which can make an insulator a metal. A partly filled 4f shell has several states in r²SCAN, and a calculation can end in one that is up to 0.1 eV per atom above the lowest.", "r²SCAN can give a metal moments that are too large, or that the real one lacks, and can choose the wrong order."], "structure": {"cell": {"a": 7.893, "c": 3.756}, "sites": [["Ce", "4g", 0.1707, 0.6707, 0], ["Mg", "2b", 0, 0, 0.5], ["Cu", "4h", 0.3808, 0.8808, 0.5]], "relaxed_in": "r²SCAN", "starting_structure": "a calculated one from the Materials Project"}, "ground_state": {"method": "r²SCAN", "program": "dft", "energy_above_hull_meV_per_atom": 0, "magnetic_order": "antiferromagnetic"}, "notes_on_the_results": {"notes": ["The anisotropy is not settled, since the spins' response to spin–orbit coupling could not be solved."]}, "run_times": {"this_calculation": ["r²SCAN single point with force-theorem magnetic anisotropy, stopped by an error (20 atoms, 5×5×5 k-mesh, spin-polarised): 3.7 min on 16 vCPUs (AMD EPYC)."]}}